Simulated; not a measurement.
{"formula": "SnSe2", "space_group": "P-3m1", "property": "one free layer's structure and bands, and the energy to peel it off the crystal", "method": {"name": "r²SCAN+rVV10, with HSE06 for the gap that is marked so", "program": "dft", "known_error": "In our tests its exfoliation energies lay within the wide scatter of measurements for three crystals and 35% under the one measurement for a fourth, the gaps of 11 monolayers were on average a fifth narrower than tunnelling spectra give on a substrate (which itself narrows them), and the ionisation energies of three dichalcogenides were within 0.15 eV of the usual values on a substrate, so that with the narrow gaps their affinities came out 0.4 to 0.6 eV too large, while wide-gap BN's ionisation energy was 1.5 eV too small. Those tests were all without HSE06."}, "notes": ["The layer's other figures leave out spin–orbit coupling.", "The shortest contact between the crystal's layers is Se–Se.", "The layer was relaxed with about 14 Å of vacuum between its images, keeping its symmetry, and wasn't tested for distortions or unstable vibrations. Its cell is converged to about 0.3% by its stress, with any steps made between relaxations in fixed cells.", "The space group and the ground state are the bulk crystal's, as are the sizes of the errors in the later notes, though their warnings about the method hold for the layer too."], "caution": "Some of these results are doubtful; see the notes after them.", "structure": {"free_layer": {"layer_group_in_its_standard_setting": "p-3m1", "cell": {"a": 3.815, "b": 3.815, "gamma": 120.0}, "columns": ["element", "x", "y", "height_Å"], "atoms": [["Sn", 0.0, 0.0, 0.0], ["Se", 0.3333, 0.6667, -1.577], ["Se", 0.6667, 0.3333, 1.577]], "relaxed_in": "r²SCAN+rVV10"}, "bulk_crystal": {"cell": {"a": 3.825, "c": 6.233}, "sites": [["Sn", "1a", 0, 0, 0], ["Se", "2d", "1/3", "2/3", 0.2529]], "relaxed_in": "r²SCAN+rVV10", "starting_structure": "a measured one from the Crystallography Open Database"}}, "values": {"exfoliation_energy_meV_per_Å2": 16.9, "exfoliation_energy_meV_per_atom": 71, "layer_band_gap_eV": 1.1, "layer_gap_is_direct": false, "layer_least_direct_gap_eV": 1.45, "layer_valence_top_at": "a point 0.3 of the way from Γ to M", "layer_conduction_bottom_at": "M", "layer_band_gap_hse06_eV": 1.47, "layer_band_gap_with_spin_orbit_eV": 1.07, "layer_ionisation_energy_eV": 6.33, "layer_electron_affinity_eV": 5.23, "layer_magnetic_order": "none", "layer_thickness_between_outermost_nuclei_Å": 3.15, "layer_strain_when_freed_percent": -0.3, "layer_spacing_in_the_crystal_Å": 6.23, "shortest_contact_between_layers_Å": 3.79}, "ground_state": {"method": "r²SCAN+rVV10", "program": "dft", "energy_above_hull_meV_per_atom": 0, "magnetic_order": "none"}, "notes_on_the_results": {"notes": ["Where the edges lie is less sure than the gap, since other valleys may come close.", "In HSE06, by the DFT code, at the same positions and without spin–orbit coupling, the layer's gap is 1.47 eV, indirect by 0.38 eV. The crystal's gap in HSE06 is 1.30 eV.", "In the DFT code's r²SCAN+rVV10, the layer's gap is 1.07 eV with spin–orbit coupling and 1.10 eV without.", "The remaining notes are on the crystal's structure and ground state.", "At its size, the gap in r²SCAN+rVV10 is typically 20 to 40% too narrow, by our tests, and can be under half the real one."]}, "run_times": {"this_property": ["r²SCAN+rVV10 single point, 8 runs (3 atoms): from 2 s to 9 s (both of those: 384 k-points) on 4 vCPUs, summing to 41 s.", "r²SCAN+rVV10 relaxation in a fixed cell, 3 runs (3 atoms, 64 k-points, cell with vacuum, 3 steps): 8 to 22 s each on 4 vCPUs, summing to 44 s.", "r²SCAN+rVV10 single point with band energies, 6 runs (3 atoms, 36 k-points, cell with vacuum): from 4 s (bands at 39 k-points) to 11 s (bands at 32 k-points) on 4 vCPUs, summing to 44 s.", "HSE06 single point with band energies, 2 runs (3 atoms): 19 s (98 k-points, bands at 2 k-points, cell with vacuum) and 44 s (240 k-points, bands at 5 k-points) on 16 vCPUs.", "r²SCAN+rVV10+SOC single point with band energies (3 atoms, 36 k-points, bands at 9 k-points, cell with vacuum): 32 s on 4 vCPUs (Intel Xeon).", "Together these used 28 vCPU-minutes."]}}